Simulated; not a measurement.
{"formula": "Si2ON2", "space_group": "Cmc2_1", "property": "point defect", "of": {"defect": "B on N's site"}, "method": {"name": "HSE06 supercell at one k-point, with the atoms relaxed from where r²SCAN left them after a search in PBEsol, and corrected for its size, with r²SCAN's changes of energy in a larger supercell of 160 atoms", "program": "VASP 6.6.1, with our DFT code for the band gap and the permittivities, and pydefect 0.10.1 for the correction", "known_error": "This sort of defect wasn't checked systematically, but donors' levels deeper than 0.1 eV were 0.3 eV from measured ones on average, and anion vacancies' 0.5 eV; those tests had no larger supercell and no relaxation in the hybrid. This method failed a later check on impurities of many sorts, though it would have passed without the cases in Ge. It missed 11 of 52 measured levels, and we allowed at most a fifth. With each missed one put at a band edge, it was off by 17% of the gap on average, and a guess of mid-gap by 24%. That leaves out 54 more, which it hadn't settled or hadn't been run for. Of the 33 in hosts other than Ge it missed 2, and was off by 9%, against that guess's 24%."}, "notes": ["Charges from +4 to −2 were calculated, in a supercell of 80 atoms whose images lie 10.5 Å apart. There, at one mean-value k-point, away from Γ, VASP relaxed 54 defect structures with PBEsol, and then, with r²SCAN, the best at each charge that the defect held. A relaxation stops, often at its first step in the second functional, once it is predicted to gain under 4 meV more in the first or 8 meV in the second, and that gain is counted. One that runs out of steps may have up to 50 meV left. The size correction (after Kumagai and Oba) uses a static permittivity of 5.3 to 6.4 by axis.", "The remaining notes are on the crystal's structure and ground state.", "The gap in r²SCAN is typically 20 to 30% too narrow, by our tests."], "caution": "Some of these results are doubtful; see the notes after them.", "structure": {"cell": {"a": 8.885, "b": 5.501, "c": 4.856}, "sites": [["Si", "8b", 0.1768, 0.1506, 0], ["O", "4a", 0, 0.2108, 0.0513], ["N", "8b", 0.2183, 0.1241, 0.6552]], "relaxed_in": "r²SCAN", "starting_structure": "a measured one from the Crystallography Open Database"}, "values": {"host_band_gap_eV": 6.59, "stable_charges": [4, 2, 0, -1, -2], "further_charges_may_be_stable": true, "transition_levels": [{"charges": "+4/+2", "above_valence_band_eV": 0.46, "below_conduction_band_eV": 6.13}, {"charges": "+2/0", "above_valence_band_eV": 0.66, "below_conduction_band_eV": 5.92}, {"charges": "0/-1", "above_valence_band_eV": 3.18, "below_conduction_band_eV": 3.4}, {"charges": "-1/-2", "above_valence_band_eV": 5.11, "below_conduction_band_eV": 1.47}], "capture_of_a_carrier": {"charge_before": 0, "captures": "electron", "zero_phonon_line_eV": 3.4, "relaxation_energy_eV": 0.96, "mean_phonon_energy_meV": 95, "huang_rhys_factor": 10.1, "classical_barrier_to_nonradiative_capture_eV": 1.55, "emission_peak_if_radiative_eV": 2.44, "emission_width_at_300_K_eV": 0.73}}, "ground_state": {"method": "r²SCAN", "program": "our DFT code", "energy_above_hull_meV_per_atom": 0, "magnetic_order": "none"}, "notes_on_the_results": {"notes": ["VASP then relaxed the perfect cell and seven of the defect's structures in HSE06, on the same lattice. The perfect cell's atoms moved by up to 0.03 Å, which gained 0.02 eV, and the defect's structures were given the same moves beforehand. The valence-band top is the perfect cell's highest level, moved by r²SCAN's step from its k-point to the true top. The gap of 6.59 eV is HSE06's by our DFT code on r²SCAN's structure, less the 0.02 eV by which relaxing narrowed it at the cell's k-point.", "With r²SCAN, VASP also relaxed the states that are stable or nearly so in a larger supercell, of 160 atoms whose images lie 13.2 Å apart, and corrected them likewise. That changed their energies by −0.35 eV at +4, −0.19 eV at +3, −0.03 eV at +2, −0.09 eV at +1, −0.09 eV at 0, −0.10 eV at −1 and −0.14 eV at −2. HSE06 wasn't run in that cell, and its energies at those charges are given the same changes. A still larger cell might move a level by up to as much again, either way.", "As the Fermi level rises through the gap, the defect's charge goes from +4 to +2, then 0, then −1, then −2. (+4/+2) lies 0.46 eV above the valence-band top and 6.13 eV below the conduction-band bottom. It takes more than one electron at once, but there the charge +3 lies 0.09 eV higher, so near that a negative U isn't shown. (+2/0) lies 0.66 eV above the valence-band top and 5.92 eV below the conduction-band bottom. It takes more than one electron at once (negative U), and there the charge +1 lies 0.25 eV higher. (0/−1) lies 3.18 eV above the valence-band top and 3.40 eV below the conduction-band bottom. (−1/−2) lies 5.11 eV above the valence-band top and 1.47 eV below the conduction-band bottom.", "Counting from the valence-band top, the study from r²SCAN's energies, in HSE06's gap of 6.61 eV on r²SCAN's structure, has (+4/+3) at 0.28 eV; (+3/+2) at 0.55 eV; (+2/+1) at 0.59 eV; (+1/0) at 0.65 eV; (0/−1) at 3.15 eV; (−1/−2) at 5.19 eV.", "At a charge of −2, it has 3 Si at 1.81 Å, where N had 3 Si at 1.72 Å, and lies 0.6 Å off the site. At a charge of −1, with one unpaired electron and 74% of the atoms' spin on one B, it has 3 Si at 1.85 Å, where N had 3 Si at 1.72 Å, and lies 0.4 Å off the site. At a charge of 0, it has 3 Si at 1.90 Å, where N had 3 Si at 1.72 Å. At a charge of +2, it has 1 N at 1.45 Å, where N had 3 Si at 1.72 Å (of which 3 Si are now 1.94 to 2.44 Å away), and lies 0.5 Å off the site, and one N atom has moved 0.9 Å towards the defect's site. At a charge of +4, it has 1 O at 1.36 Å and 2 N at 1.44 to 1.60 Å, where N had 3 Si at 1.72 Å (of which 3 Si are now 2.22 to 3.26 Å away), and lies 1.7 Å off the site, and one O atom has moved 1.0 Å towards the defect's site.", "The defect's own relaxation in HSE06 gained 0.14 eV at +4, 0.01 eV at +3, 0.01 eV at +2, 0.02 eV at +1, 0.01 eV at 0, 0.01 eV at −1 and 0.01 eV at −2.", "At a charge of 0 the defect can capture an electron from the conduction-band bottom, which frees 3.40 eV. The atoms then move, by 1.5 amu^½ Å in mass-weighted distance, and give 0.96 eV to phonons, so the emission peaks at 2.44 eV. Of that relaxation, 0.32 eV is the correction for the cell's size, mostly for the ions' polarisation beyond it. The motion and its forces are only those within the cell. By the forces that set off that motion, the phonons' mean energy is 95 meV, and so the Huang–Rhys factor is 10. That makes the band 0.71 eV wide at half its height in the cold, and 0.73 eV at 300 K. The two states' parabolas cross 1.6 eV up, which is the classical barrier to capture without light. Any error in HSE06's gap passes into these energies. Stiff modes rule the phonons' mean energy, so the Huang–Rhys factor is a lower bound. In our one test, HSE06 put the emission of C in GaN 0.6 eV too low.", "At a charge of +3 and +2 at least one starting structure didn't settle, or rearranged the whole cell, and is left out.", "No charge more positive than +4 was calculated, though it may reach one, so a level may be missing. Only the nearest neighbours are listed, so longer bonds may be left out.", "HSE06 often makes so wide a gap too narrow, by a few tenths of an eV or, in the widest, by over 2 eV, so levels may lie further from one edge or both than is given, and one just inside the true gap may be missed.", "The functionals r²SCAN and HSE06 agree that this defect can turn positive (a donor level) or negative (an acceptor level), but not on its charges: in r²SCAN it is stable at a charge of +4, +3, +2, +1, 0, −1 and −2; in HSE06 at +4, +2, 0, −1 and −2. A level counts here however deep it is, and needn't dope the crystal. Further charges may be stable in each. Of the levels that can be compared, (−1/−2) differs most: r²SCAN and HSE06 put it 79% and 78% of the way up their gaps, and differ by 1% of the gap. These results aren't independent: the hybrid starts from r²SCAN's structures and spins and tries no other charge, and r²SCAN takes HSE06's band edges. The defect wasn't calculated in DD-RSH-CAM."]}, "run_times": {"this_property": ["Our DFT code, r²SCAN single point (10 atoms, 72 k-points): 4 s on 4 vCPUs (AMD EPYC).", "Our DFT code, HSE06 single point with band energies (10 atoms, 60 k-points, bands at 2 k-points): 28 s on 16 vCPUs (AMD EPYC).", "Our DFT code, r²SCAN single point with band energies (10 atoms, 180 k-points, bands at 4 k-points): 5 s on 4 vCPUs (AMD EPYC).", "Our DFT code, r²SCAN DFPT Γ-point phonons, permittivity and Born charges with their ground state (10 atoms, 72 k-points, further k-points of its own for the field's response): 14 s on 16 vCPUs (AMD EPYC).", "pydefect, finite-size charge corrections, 62 runs: 1 to 3 s each on 4 vCPUs, summing to 2.2 min.", "Its runs, timed or not, include those on the perfect crystal, and the semilocal search for the defect's structures."]}}